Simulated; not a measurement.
{"formula": "YTcO4Br", "space_group": "C2/m", "property": "effective masses", "method": {"name": "r²SCAN without spin–orbit coupling or phonons, as the bare bands' conductivity masses, averaged over each edge's carriers at 300 K", "program": "The DFT code and BoltzTraP2 26.3.1"}, "notes": ["A carrier's mass is the harmonic mean over directions.", "The distance to the next band is the least at one k-point, among the states within 0.1 eV of the edge.", "The moments are held in their order, which a real crystal may have lost at 300 K. Another order, even of nearly the same energy, can halve or double a heavy mass.", "Values are capped at 50 mₑ. A heavier mass is only rough, and the interpolation's noise can make it far too light.", "The remaining notes are on the crystal's structure and ground state.", "r²SCAN can choose the wrong magnetic order, or give one to a crystal that really has none."], "caution": "Some of these results are doubtful; see the notes after them.", "structure": {"cell": {"a": 10.512, "b": 7.02, "c": 6.865, "beta": 104.37}, "sites": [["Y", "4i", 0.227, 0, 0.1055], ["Tc", "4i", 0.369, 0, 0.7197], ["O", "4i", 0.2894, 0, 0.4683], ["O", "4i", 0.4621, 0, 0.2111], ["O", "8j", 0.196, 0.3183, 0.1431], ["Br", "4i", 0.0123, 0, 0.7532]], "relaxed_in": "r²SCAN", "starting_structure": "a calculated one from the Alexandria database"}, "values": {"electron_mass_mₑ": 3.6, "electron_masses_by_direction_mₑ": {"at 4° from a": 2.1, "along b": 3.9, "at 4° from the normal to the ab plane": 10}, "electron_density_of_states_mass_mₑ": 3.2, "effective_density_of_conduction_states_at_300_K_per_cm3": 1.4e+20, "distance_to_the_next_conduction_band_of_its_spin_eV": 0.19, "hole_mass_mₑ": 34, "hole_masses_by_direction_mₑ": {"along a": 22, "along b": 26, "normal to the ab plane": "over 50"}, "hole_density_of_states_mass_mₑ": 13, "effective_density_of_valence_states_at_300_K_per_cm3": 1.2e+21, "distance_to_the_next_valence_band_of_its_spin_eV": 0.0}, "ground_state": {"method": "r²SCAN", "program": "dft", "energy_above_hull_meV_per_atom": 27, "magnetic_order": "antiferromagnetic", "kind_of_order_is_decided_in_this_method": false}, "notes_on_the_results": {"notes": ["Holes: 21.7 mₑ along a, 25.8 along b and 430 normal to the ab plane, with a harmonic mean of 34.5. Their density-of-states mass, with all bands and valleys, is 13.2 mₑ. At the edge's own wavevector, the next band of its spin lies 0.04 eV lower. Among the states within 0.1 eV of the edge, that vertical distance falls to zero.", "The gap of these bands, 0.54 eV, is well under HSE06's, 1.54, so their edges may be other states than the real ones, or have other shapes.", "The magnetic cell is twice as large as the crystal's primitive cell. That folds the bands, so the next band can be the same one, brought from another wavevector.", "The remaining notes are on the crystal's structure and ground state.", "The magnetic order is undecided, since the lowest states are too close to rank with confidence.", "The gap depends on the order: in r²SCAN and on the same k-points, another state, with a net moment of 1.0 μB per formula unit, has a gap that is 0.17 eV narrower.", "Without a U, the gap in r²SCAN of a compound with moments on an open d shell can be several times too narrow."], "on_the_method": {"known_error": "We have no test on magnets or on bands as narrow as its electrons' and holes', whose masses depend strongly on the functional, and whose real carriers often hop as small polarons."}}, "run_times": {"this_property": ["r²SCAN single point with band energies, 4 runs (28 atoms, 98 k-points, spin-polarised): from 49 s (bands at 39 k-points) to 4.7 min (bands at 320 k-points) on 16 vCPUs (Intel Xeon), summing to 11 min.", "BoltzTraP2, band interpolation and Boltzmann transport (28 atoms, 12 bands, 234 irreducible k-points): 4 s on 4 vCPUs (AMD EPYC).", "Together these used 3.0 vCPU-hours."]}}